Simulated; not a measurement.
{"formula": "TlYPuCl6", "space_group": "P-31c", "property": "relaxed structure and formation energy", "method": {"name": "r²SCAN+U (U = 1 eV on Pu)", "program": "dft", "known_error": "On 18 oxides and halides of Np and Pu in our tests, each left out of the fit of its elements' energies, it missed measured formation enthalpies by 0.04 eV per atom on average, but, partly against estimated enthalpies, it put some halides 0.05 to 0.27 too low."}, "notes": ["A learned potential took the relaxation's first steps, and DFT finished it. No distortion of lower symmetry was looked for, except any that an order of spins or orbitals brings, so the crystal may be unstable against one.", "The values with spin–orbit coupling rest on a further run, with no atom moved and the spins started along c. All the others leave it out.", "The hull is built from a list of measured and predicted phases of these elements, in the same method. Most of those were relaxed by a learned potential and then loosely by DFT, which in a few left the potential's cell as it was.", "The energies of the metals with a U, and of O₂, F₂ and Cl₂, each have a shift that is fitted to measured formation enthalpies.", "The density takes Pu's mass number as 244.", "Our list of phases has no other structure of this formula, so none was compared.", "The moments on plutonium are the spins alone, without the orbital moment, which opposes the spin and is usually as large or larger. The real moments on plutonium, and their order, may be quite different, or they may vanish. With five 5f electrons plutonium's real moment is about 1 μB at most, and with six it is zero, so a larger spin here doesn't mean a larger real moment.", "Plutonium has no stable isotope, so this crystal is radioactive.", "Its two gaps alone don't show whether spin–orbit coupling has inverted the bands.", "The formation energy isn't corrected for spin–orbit coupling.", "In our tests on NpO₂ and PuO₂, the gap in r²SCAN+U was 0.9 to 1.4 eV too narrow (against the measured gaps in McCleskey et al., J. Appl. Phys. 113, 013515, 2013).", "With spin–orbit coupling a gap in r²SCAN+U is usually too narrow, unless the bands are inverted, so it needn't be nearer the real one than the gap without.", "r²SCAN+U can choose the wrong magnetic order, or give one to a crystal that really has none."], "caution": "Some of these results are doubtful; see the notes after them.", "values": {"formation_energy_eV_per_atom": -2.191, "energy_above_hull_meV_per_atom": 72, "band_gap_eV": 0.78, "gap_is_direct": true, "least_direct_gap_eV": 0.78, "density_g_per_cm3": 4.12, "volume_Å3_per_atom": 33.61, "magnetic_order": "ferromagnetic", "kind_of_order_is_decided_in_this_method": false, "net_moment_μB_per_formula_unit": 6.0, "band_gap_with_spin_orbit_eV": 0.27, "dimensions_of_bonding": 3, "is_polar": false, "nearest_neighbours_Å": {"Y–Cl": 2.65, "Pu–Cl": 2.87, "Tl–Cl": 3.22}, "neighbours": {"Tl": "6 Cl at 3.22 Å [TlCl₆ octahedron]", "Y": "6 Cl at 2.65 Å [YCl₆ octahedron, angles 85 to 94°]", "Pu": "6 Cl at 2.87 Å [PuCl₆ octahedron, angles 77 to 95°]", "Cl": "1 Y at 2.65 Å, 1 Pu at 2.87 Å and 1 Tl at 3.22 Å"}, "lowest_mixture_of_other_formulas": [{"formula": "TlY2Cl7", "space_group": "P2_1/c", "share_of_atoms": 0.556, "formation_energy_eV_per_atom": -2.357, "structure_is_by_analogy": true}, {"formula": "Pu2Cl5", "space_group": "C2/c", "share_of_atoms": 0.389, "formation_energy_eV_per_atom": -2.451, "structure_is_from": "OQMD"}, {"formula": "Tl", "share_of_atoms": 0.056}], "energy_above_that_mixture_meV_per_atom": 72}, "structure": {"cell": {"a": 7.268, "c": 13.224}, "sites": [["Tl", "2b", 0, 0, 0], ["Y", "2c", "1/3", "2/3", 0.25], ["Pu", "2d", "2/3", "1/3", 0.25], ["Cl", "12i", 0.0226, 0.3795, 0.1354]], "relaxed_in": "r²SCAN+U (U = 1 eV on Pu)", "before_relaxation": {"source": "a calculated one from the Alexandria database", "space_group": "P-31c", "cell": {"a": 7.177, "c": 13.967}, "sites": [["Tl", "2b", 0, 0, 0], ["Y", "2c", "1/3", "2/3", 0.25], ["Pu", "2d", "2/3", "1/3", 0.25], ["Cl", "12i", 0.0166, 0.3758, 0.1395]]}}, "notes_on_the_results": {"notes": ["Through its 6 Cl, Tl shares corners with 6 Y and 6 Pu. Through its 6 Cl, Y shares edges with 3 Pu, and corners with 6 Tl. Through its 6 Cl, Pu shares edges with 3 Y, and corners with 6 Tl.", "The formation energy is relative to hcp Tl, hcp Y (ferromagnetic in r²SCAN, unlike the real metal; the moments lower that metal by about 40 meV per Y atom), Pu's fitted energy and Cl₂'s fitted energy.", "The magnetic order is undecided, since the lowest states are too close to rank with confidence. The spins lie 7.3 Å or more apart and hardly couple, so they would be paramagnetic at all but the lowest temperatures.", "Occupations of the f shells' natural orbitals, out of 1 for each spin, with U = 1 eV on Pu: Pu, majority 0.99 × 4, 0.96 × 2, 0.03 and minority 0.02, 0.01 × 5, 0.00. These 5f orbitals are found without spin–orbit coupling, which would mix them, so the real states are combinations of them.", "The electrons with a U may settle in several states, and this is the lowest that a search found in this cell.", "The band gap is direct, at M. Both edges of the gap belong to the majority spin. The valence bands are as high at Γ, to within 0.01 eV."]}, "run_times": {"relaxation_and_ground_state": ["The learned potential PET-OMat, first guess at the structure, which DFT may not use (18 atoms): 9 s on 4 vCPUs (AMD EPYC).", "r²SCAN+U single point, 6 runs (18 atoms, spin-polarised): from 24 s (12 k-points, light settings) to 1.9 min (32 k-points) on 4 vCPUs (Intel Xeon), summing to 5.6 min.", "r²SCAN+U single point, 5 runs (spin-polarised): from 19 s (36 atoms, 16 k-points, light settings) to 74 s (18 atoms, 96 k-points) on 16 vCPUs (Intel Xeon), summing to 4.5 min.", "r²SCAN+U search for the lowest filling of the orbitals, 2 runs (18 atoms, 2×2×2 k-mesh, spin-polarised, light settings): 30 to 48 s each on 4 vCPUs (Intel Xeon).", "r²SCAN+U relaxation, 3 runs (18 atoms, spin-polarised): from 92 s (75 k-points, 2 steps) to 3.6 min (48 k-points, 10 steps) on 16 vCPUs (Intel Xeon), summing to 7.8 min.", "r²SCAN+U single point with band energies, 3 runs (18 atoms, spin-polarised): from 33 s (32 k-points, bands at 9 k-points) to 65 s (75 k-points, bands at 36 k-points) on 16 vCPUs (Intel Xeon), summing to 2.5 min.", "r²SCAN+U+SOC single point with band energies, 2 runs (18 atoms, 32 k-points): 6.7 min (bands at 9 k-points) and 25 min (with a search for the band edges over many further k-points) on 16 vCPUs (Intel Xeon).", "Together these used 13 vCPU-hours."]}}